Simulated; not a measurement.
{"formula": "Fe3O4", "space_group": "Imma", "property": "relaxed structure and formation energy", "method": {"name": "r²SCAN+U (U = 2.5 eV on Fe)", "program": "dft", "known_error": "On oxides and halides with a U in our tests, it missed measured formation enthalpies by 0.03 eV per atom and volumes by 1% on average. Its competing phases and elements may have used one too. Put on one zero, their energies agreed within 0.13 meV per atom in nine of ten, but about one magnetic run in fifty ended in another state."}, "notes": ["The hull is built from a list of measured and predicted phases of these elements, in the same method. Most of those were relaxed by a learned potential and then loosely by DFT, which in a few left the potential's cell as it was.", "The energies of the metals with a U, and of O₂, F₂ and Cl₂, each have a shift that is fitted to measured formation enthalpies.", "A label such as Fe1 counts that element's sites, in the structure's order.", "The formation energy is relative to Fe's fitted energy and O₂'s fitted energy.", "In our tests on oxides, the gap in r²SCAN with a U missed measured ones by 0.5 eV on average, and was about as often too wide as too narrow.", "r²SCAN+U can choose the wrong magnetic order, or give one to a crystal that really has none.", "With a U, an order of the d orbitals can distort a crystal far more than it really does."], "caution": "Some of these results are doubtful; see the notes after them.", "values": {"formation_energy_eV_per_atom": -1.65, "energy_above_hull_meV_per_atom": 0, "band_gap_eV": 0.46, "gap_is_direct": false, "least_direct_gap_eV": 0.58, "density_g_per_cm3": 5.11, "volume_Å3_per_atom": 10.74, "magnetic_order": "ferrimagnetic", "kind_of_order_is_decided_in_this_method": true, "net_moment_μB_per_formula_unit": 4.0, "dimensions_of_bonding": 3, "is_polar": false, "nearest_neighbours_Å": {"Fe–O": 1.88}, "neighbours": {"Fe1": "6 O (2 at 2.03 and 4 at 2.04 Å) [FeO₆ octahedron, angles 86 to 94°]", "Fe2": "6 O (4 at 2.09 and 2 at 2.14 Å) [FeO₆ octahedron, angles 86 to 94°]", "Fe3": "4 O (2 at 1.88 and 2 at 1.91 Å) [FeO₄ tetrahedron]", "O1": "4 Fe (1 at 1.88, 1 at 2.03 and 2 at 2.09 Å)", "O2": "4 Fe (1 at 1.91, 2 at 2.04 and 1 at 2.14 Å)"}, "shortest_distances_of_other_pairs_Å": {"Fe–Fe": 2.96}, "lowest_mixture_of_other_formulas": [{"formula": "Fe2O3", "space_group": "R-3c", "share_of_atoms": 0.714, "formation_energy_eV_per_atom": -1.703, "structure_is_from": "the Materials Project"}, {"formula": "FeO", "space_group": "C2/c", "share_of_atoms": 0.286, "formation_energy_eV_per_atom": -1.426, "structure_is_from": "the Materials Project"}], "energy_above_that_mixture_meV_per_atom": -26}, "measured": ["Measured at 293 K, in space group Fd-3m: a = 8.395 Å (Gatta et al., Physics and Chemistry of Minerals, 2007; COD 9010939). The relaxed volume is 1.7% larger. The relaxed crystal is less symmetric than the measured one: its cell's shape differs by strains of up to 0.9%, and its atoms are displaced by up to 0.07 Å.", "The measured enthalpy of formation is −1.66 eV per atom, at 298 K, taken here to be of the form with space group Fd-3m (quoted by Stevanović et al., Physical Review B, 2012).", "The measured magnetic order is ferrimagnetic, with the tetrahedral and octahedral sites' moments antiparallel (quoted by Mathon et al., arXiv:physics/0407014, 2004).", "The measured net moment is 4.07 μB per formula unit, on a bulk sample (quoted by Kuschel et al., arXiv:1611.04402, 2016).", "The measured Curie temperature is 858 K (quoted by Ziese, arXiv:cond-mat/0111263, 2001).", "The measured hardness is 6.13 GPa, a mean Vickers hardness, by microindentation, on a polished section of the mineral (Young, thesis, 1961).", "The measured pressure of the first change of structure is about 22 GPa, to an orthorhombic phase (quoted by Lin et al., Scientific Reports, 2014).", "The measured melting point is 1870 K (assessed by Kracek, U.S. Geological Survey Bulletin 1144-D, 1963).", "The measured heat capacity is 21.56 J/(K·mol of atoms), at 298 K (assessed by Robie and Hemingway, U.S. Geological Survey Bulletin 2131, 1995).", "The measured standard entropy is 20.91 J/(K·mol of atoms), at 298.15 K, from a thermochemical table (quoted by the CRC Handbook of Chemistry and Physics, 2000).", "The measured thermal conductivity of the lattice is about 6 W/(m K), at 300 K, on a single crystal (quoted by Park et al., Nanoscale Research Letters, 2014).", "The measured highest Raman-active phonon that isn't an LO mode is 670 cm⁻¹, at 150 K, by Raman scattering, on a single crystal (Gasparov et al., arXiv:0907.1424, 2009).", "A measured enthalpy of formation is usually for about 298 K, and from the elements in their standard states. It includes zero-point motion and the heat that the compound and its elements take up from 0 K, which a calculated formation energy leaves out.", "A real order can be non-collinear, or repeat over a longer distance than any of the few arrangements that are calculated.", "A measured moment includes the orbital part, which a calculation without spin–orbit coupling leaves out.", "Measured on Fe3O4 (cubic, Fd-3m): density 5.17 g/cm³ (298 K).", "Measured on Fe3O4 (magnetite, Fd-3m): density 5100 kg/m³ (293 K).", "Measured on Fe3O4 (inverse spinel, Fd-3m): density 5.2 g/cm³.", "Measured on Fe3O4 (Fd-3m): formation enthalpy -1116.7 kJ/mol (298 K).", "Measured on Fe3O4 (magnetite, Fd-3m): formation enthalpy -1118.4 kJ/mol (298.15 K).", "Measured on Fe3O4 (Fd-3m): formation enthalpy -1118.4 kJ/mol.", "Measured on Fe3O4 (magnetite, Fd-3m): saturation moment per atom 0.586 μB (0 K).", "Measured on Fe3O4 (Fd-3m): saturation moment per atom 0.586 μB (approximate).", "Measured on Fe3O4 (Fd-3m): volume 10.51 Å³/atom (14 K, diffraction).", "Measured on Fe3O4 (Fd-3m): volume 10.54 Å³/atom (12 K, diffraction).", "Measured on Fe3O4 (Fd-3m): volume 10.57 Å³/atom (diffraction)."], "structure": {"cell": {"a": 5.914, "b": 5.979, "c": 8.506}, "sites": [["Fe", "4a", 0, 0, 0], ["Fe", "4c", 0.25, 0.25, 0.25], ["Fe", "4e", 0, 0.25, 0.6309], ["O", "8h", 0, 0.0041, 0.2382], ["O", "8i", 0.2358, 0.25, 0.9982]], "relaxed_in": "r²SCAN+U (U = 2.5 eV on Fe)", "before_relaxation": {"source": "a measured one from the Crystallography Open Database", "space_group": "Fd-3m", "origin_choice": 2, "cell": {"a": 8.395}, "sites": [["Fe", "8a", 0.125, 0.125, 0.125], ["Fe", "16d", 0.5, 0.5, 0.5], ["O", "32e", 0.2546, 0.2546, 0.2546]]}}, "notes_on_the_results": {"notes": ["A learned potential took the relaxation's first steps, and DFT finished it. Its relaxation looked for no distortion of lower symmetry, except any that an order of spins or orbitals brings. A separate calculation of its harmonic phonons, in the same method, gave an imaginary mode. That may mean that the crystal would distort at 0 K, but in a metal or a magnet it can also be only an error of that calculation. These values are for the structure as given.", "The crystal's relaxation began in space group Fd-3m with 14 atoms in the primitive cell, and didn't keep that symmetry.", "Through their 6 O, Fe1 and Fe2 each share edges with 6 Fe, and corners with 6 Fe (Fe–O–Fe 123 to 126°). Through its 4 O, Fe3 shares corners with 12 Fe (Fe–O–Fe 123 to 126°).", "Another structure of this formula, one from the Materials Project in space group Fd-3m, lies 14 meV per atom above the crystal.", "Occupations of the d shells' natural orbitals, out of 1 for each spin, with U = 2.5 eV on Fe: Fe3, majority 0.99 × 5 and minority 0.22, 0.21, 0.20, 0.14, 0.13; Fe1, majority 1.00 × 3, 0.99 × 2 and minority 0.27 × 2, 0.12, 0.09, 0.08; Fe2, majority 1.00 × 2, 0.99, 0.98 × 2 and minority 0.94, 0.14, 0.11, 0.04 × 2.", "The electrons with a U may settle in several states, and this is the lowest that a search found in this cell. The orbitals with a U have less symmetry than the starting structure, and the atoms were free to follow.", "The band gap is indirect, from the zone-boundary point k = (0, 0, 1) to Γ. Both edges of the gap belong to the minority spin. The least direct gap within one spin lies at the zone-boundary point k = (0, 0, 1). Here k is in the reciprocal axes of the conventional cell."]}, "run_times": {"relaxation_and_ground_state": ["r²SCAN+U single point, 2 runs (14 atoms, spin-polarised): 8 s (4×4×4 k-mesh) and 35 s (5×5×5 k-mesh, light settings) on 4 vCPUs (AMD EPYC).", "r²SCAN+U search for the lowest filling of the orbitals, 3 runs (14 atoms, 16 k-points, spin-polarised, light settings): 7 s to 3.7 min each on 4 vCPUs (AMD EPYC), summing to 4.7 min.", "r²SCAN+U single point, 19 runs (14 atoms): from 5 s (5×5×5 k-mesh, light settings) to 32 s (5×5×5 k-mesh, spin-polarised, light settings) on 4 vCPUs (AMD EPYC), summing to 4.8 min.", "r²SCAN+U single point, 7 runs (spin-polarised): from 10 s (28 atoms, 64 k-points, light settings) to 21 s (14 atoms, 360 k-points) on 16 vCPUs, summing to 89 s.", "r²SCAN+U relaxation, 6 runs (14 atoms, spin-polarised): from 10 s (245 k-points, 2 steps) to 36 s (5×5×5 k-mesh, 10 steps) on 16 vCPUs, summing to 2.5 min.", "r²SCAN+U single point with band energies, 2 runs (14 atoms, 245 k-points, spin-polarised): 11 s (bands at 16 k-points) and 18 s (bands at 155 k-points) on 16 vCPUs (Intel Xeon).", "Together these used 1.9 vCPU-hours."]}}